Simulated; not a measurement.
{"formula": "Ti6BeSb2", "space_group": "P-62m", "property": "Mössbauer parameters", "of": {"nucleus": "121Sb"}, "method": {"name": "r²SCAN", "program": "dft", "known_error": "In our tests its isomer shifts missed 16 measured ones by 0.5 mm/s on average, and its quadrupole couplings missed 83 measured ones of various elements, three of them Sb's, by 10% in the median."}, "notes": ["The parameters are for atoms at rest. Velocities are for the γ ray of 37.13 keV. The coupling is eQVzz, for the ground level's tabulated quadrupole moment Q of −543 mb (Stone, IAEA, INDC(NDS)-0833, 2021).", "The isomer shift is against InSb, from the density at the nucleus by a straight line that is fitted to the measured shifts of 16 sites. In our tests that line put InSb itself at +0.47 mm/s, and not at zero. How well it ranks similar crystals hasn't been tested.", "Spin–orbit coupling is left out, which can move the gradients at and beside Sb. In our tests it moved some heavy elements' by next to nothing, and Bi's in Bi₂Se₃ by over half."], "structure": {"cell": {"a": 7.092, "c": 3.569}, "sites": [["Ti", "3f", 0.3863, 0, 0], ["Ti", "3g", 0.771, 0, 0.5], ["Be", "1a", 0, 0, 0], ["Sb", "2d", "1/3", "2/3", 0.5]], "relaxed_in": "r²SCAN", "starting_structure": "a calculated one from the Open Quantum Materials Database"}, "values": {"sites": {"Sb": {"isomer_shift_mm_per_s": 2.08, "quadrupole_coupling_mm_per_s": -3.04, "Vzz_1e21_V_per_m2": 6.93, "asymmetry": 0, "Vzz_axis": "along c"}}}, "ground_state": {"method": "r²SCAN", "program": "dft", "energy_above_hull_meV_per_atom": 0, "magnetic_order": "none"}, "notes_on_the_results": {"notes": ["By Löwdin's projections, Sb's valence shell holds 1.53 s and 3.90 p electrons, of which the p orbital along the axis of Vzz holds 1.25 electrons, and the two across it 1.33 each on average. These counts move charge from anions to cations, so they compare only between sites with like neighbours, and to about 0.03 electron. In our tests an imbalance of under 0.2 electron followed the gradient poorly. In a few test crystals an s electron was worth about −19 mm/s of shift, and a p electron +1."]}, "run_times": {"this_property": ["r²SCAN single point with electric field gradients (9 atoms, 3,312 k-points): 17 s on 16 vCPUs (Intel Xeon).", "r²SCAN single point with electric field gradients (9 atoms, 1,458 k-points): 68 s on 4 vCPUs (Intel Xeon).", "r²SCAN single point (9 atoms, 686 k-points): 51 s on 4 vCPUs (Intel Xeon).", "Together these used 12 vCPU-minutes."]}}